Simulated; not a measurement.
{"formula": "Hf5Fe4Co", "space_group": "P4/mmm", "property": "Bader charges", "method": {"name": "r²SCAN, with Bader's analysis of the density", "program": "our DFT code", "known_error": "In our tests on over 100 crystals, our DFT code's and VASP's mean charges of an element differed by 0.01 e in the median, and by about 0.3 e at most, in perchlorates, where our DFT code's match a calculation with all the electrons."}, "notes": ["A Bader charge is not an oxidation state: in a salt it's usually smaller, and in an alloy it also counts how the atoms share the space.", "Our own script averages the atoms' charges, and gives any maximum of the density on a bond between two like atoms of a non-metal or metalloid to those atoms.", "Electrons between the atoms, as in an electride, count as an atom's unless the density has a maximum there.", "The values leave out spin–orbit coupling.", "The remaining notes are on the crystal's structure and ground state.", "r²SCAN puts the magnetic metals Cr, Fe and Co too low in energy beside many of their compounds, so one that has been made can seem unstable, most of all where that element is among its competing phases.", "r²SCAN can give a metal moments that are too large, or that the real one lacks, and can choose the wrong order."], "caution": "The crystal's structure or ground state is in some doubt; see the notes after the results.", "values": {"mean_charges_e": {"Hf": 1.29, "Fe": -1.3, "Co": -1.26}, "mean_basin_volumes_Å3": {"Hf": 13.9, "Fe": 17.1, "Co": 17.3}}, "structure": {"cell": {"a": 3.133, "c": 15.803}, "sites": [["Hf", "1a", 0, 0, 0], ["Hf", "2g", 0, 0, 0.1985], ["Hf", "2g", 0, 0, 0.3975], ["Fe", "2h", 0.5, 0.5, 0.0997], ["Fe", "2h", 0.5, 0.5, 0.2995], ["Co", "1d", 0.5, 0.5, 0.5]], "relaxed_in": "r²SCAN", "starting_structure": "a calculated one from the Alexandria database"}, "ground_state": {"method": "r²SCAN", "program": "our DFT code", "energy_above_hull_meV_per_atom": 51, "magnetic_order": "antiferromagnetic"}, "notes_on_the_results": {"notes": ["The remaining notes are on the crystal's structure and ground state.", "In its magnetic order, a distortion strains the crystal by up to 0.7%, which is averaged out in the structure that is given."]}, "run_times": {"this_property": ["Our DFT code, r²SCAN single point with Bader charges (20 atoms, 288 k-points, spin-polarised): 2.1 min on 16 vCPUs (AMD EPYC)."]}}